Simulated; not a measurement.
{"formula": "(O2)Mn2F9", "space_group": "C2/c", "property": "a calculation that gave no result", "of": {"calculation": "an absorption spectrum", "settings": {"gap": "HSE06", "wavelength": 589, "thickness": 500}}, "method": {"name": "an absorption spectrum, for the crystal as relaxed in r²SCAN+U+rVV10 (U = 1.7 eV on Mn)", "program": "dft"}, "notes": ["The remaining notes are on the crystal's structure and ground state.", "In our tests on five chlorides and bromides, the gap in r²SCAN with a U was up to 1.5 eV too narrow. We have tested no fluoride, whose gap may be several eV too narrow.", "r²SCAN+U+rVV10 can choose the wrong magnetic order, or give one to a crystal that really has none."], "structure": {"cell": {"a": 17.18, "b": 8.198, "c": 9.107, "beta": 101.59}, "sites": [["Mn", "8f", 0.0739, 0.244, 0.0549], ["Mn", "8f", 0.1261, 0.3668, 0.4361], ["O", "8f", 0.1899, 0.0526, 0.7168], ["O", "8f", 0.1946, 0.1248, 0.8244], ["F", "8f", 0.0382, 0.246, 0.4785], ["F", "8f", 0.0647, 0.4419, 0.9476], ["F", "8f", 0.0707, 0.1411, 0.8857], ["F", "8f", 0.072, 0.0613, 0.1547], ["F", "8f", 0.0738, 0.3668, 0.2296], ["F", "8f", 0.1643, 0.3766, 0.6269], ["F", "8f", 0.1731, 0.1846, 0.4134], ["F", "8f", 0.1773, 0.2508, 0.0914], ["F", "8f", 0.2023, 0.4875, 0.3938]], "relaxed_in": "r²SCAN+U+rVV10 (U = 1.7 eV on Mn)", "starting_structure": "a calculated one from the Materials Project"}, "ground_state": {"method": "r²SCAN+U+rVV10", "program": "dft", "energy_above_hull_meV_per_atom": 0, "magnetic_order": "antiferromagnetic"}, "notes_on_the_results": {"notes": ["The electrons settled in another state when the spectrum was calculated."]}, "run_times": {"this_calculation": ["HSE06 single point with band energies (104 atoms, 4 k-points, bands at 1 k-point, spin-polarised): 2.5 min on 32 vCPUs (AMD EPYC).", "r²SCAN+U+rVV10 single point with independent-particle optics (104 atoms, 36 k-points, 1 k-point for the optics, 208 empty bands, spin-polarised): 12 min on 16 vCPUs (AMD EPYC).", "Together these used 4.5 vCPU-hours."]}}